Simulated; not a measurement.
{"formula": "MgSnP2O7", "space_group": "P2_1/c", "property": "Mössbauer parameters", "of": {"nucleus": "119Sn"}, "method": {"name": "r²SCAN", "program": "dft", "known_error": "In our tests its isomer shifts missed 27 measured ones by 0.12 mm/s on average, and its splittings were typically a quarter off, and too large for tin(II)."}, "notes": ["The parameters are for atoms at rest. Velocities are for the γ ray of 23.87 keV. The splitting has the sign of eQVzz, for the excited level's tabulated quadrupole moment Q of −132 mb (Stone, IAEA, INDC(NDS)-0833, 2021).", "The isomer shift is against CaSnO₃ or SnO₂, from the density at the nucleus by a straight line that is fitted to the measured shifts of 27 sites. How well it ranks similar crystals hasn't been tested.", "Spin–orbit coupling is left out, which can move the gradients at and beside Sn. In our tests it moved some heavy elements' by next to nothing, and Bi's in Bi₂Se₃ by over half.", "The remaining notes are on the crystal's structure and ground state.", "The gap in r²SCAN is typically 20 to 30% too narrow, by our tests."], "caution": "The crystal's structure or ground state is in some doubt; see the notes after the results.", "structure": {"cell": {"a": 6.971, "b": 9.402, "c": 9.316, "beta": 109.73}, "sites": [["Mg", "4e", 0.1881, 0.0564, 0.2941], ["Sn", "4e", 0.303, 0.1134, 0.9483], ["P", "4e", 0.0159, 0.7055, 0.9608], ["P", "4e", 0.4044, 0.7355, 0.7275], ["O", "4e", 0.0163, 0.5945, 0.8444], ["O", "4e", 0.011, 0.1435, 0.0991], ["O", "4e", 0.1504, 0.181, 0.4642], ["O", "4e", 0.2252, 0.6847, 0.0983], ["O", "4e", 0.3603, 0.5778, 0.7207], ["O", "4e", 0.4025, 0.2291, 0.3121], ["O", "4e", 0.4206, 0.696, 0.3776]], "relaxed_in": "r²SCAN", "starting_structure": "a calculated one from the Materials Project"}, "values": {"sites": {"Sn": {"isomer_shift_mm_per_s": 3.8, "quadrupole_splitting_mm_per_s": 1.68, "Vzz_1e21_V_per_m2": -20.1, "asymmetry": 0.27, "Vzz_axis": "at 54° to its shortest bond (to O)"}}}, "ground_state": {"method": "r²SCAN", "program": "dft", "energy_above_hull_meV_per_atom": 36, "magnetic_order": "none"}, "notes_on_the_results": {"notes": ["By Löwdin's projections, Sn's valence shell holds 1.79 s and 1.21 p electrons, of which the p orbital along the axis of Vzz holds 0.52 electrons, and the two across it 0.34 each on average. These counts move charge from anions to cations, so they compare only between sites with like neighbours, and to about 0.03 electron. In our tests an imbalance of under 0.2 electron followed the gradient poorly. In a few test crystals an s electron was worth about +3.6 mm/s of shift, and a p electron −0.4.", "The remaining notes are on the crystal's structure and ground state.", "The crystal's relaxation moved far from the starting structure.", "Learned potentials relaxed some other structures of this formula and put them higher, and DFT didn't calculate them, so one may still be lower."]}, "run_times": {"this_property": ["r²SCAN single point with electric field gradients (44 atoms, 72 k-points): 18 s on 16 vCPUs (AMD EPYC).", "r²SCAN single point (44 atoms, 72 k-points): 31 s on 16 vCPUs (AMD EPYC).", "Together these used 13 vCPU-minutes."]}}